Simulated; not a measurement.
{"formula": "RuPS", "space_group": "P2_1/c", "property": "point defect", "of": {"defect": "Ru vacancy"}, "method": {"name": "HSE06 supercell at one k-point, with the atoms held where r²SCAN left them after a search in PBEsol, and corrected for its size", "program": "VASP 6.6.1, with our DFT code for the band gap and the permittivities, and pydefect 0.10.1 for the correction"}, "notes": ["Charges from +4 to −4 were calculated, in a supercell of 72 atoms whose images lie 11.0 Å apart. There, at one mean-value k-point, away from Γ, VASP relaxed 29 defect structures with PBEsol, and then, with r²SCAN, the best at each charge that the defect held. A relaxation stops, often at its first step in the second functional, once it is predicted to gain under 4 meV more in the first or 8 meV in the second, and that gain is counted. One that runs out of steps may have up to 50 meV left. The size correction (after Kumagai and Oba) uses a static permittivity of 22 to 25 by axis.", "Each charge's spin was chosen at a k-point that splits degenerate levels, and in PBEsol unless another came close there, so a higher one may be the true one."], "caution": "Some of these results are doubtful; see the notes after them.", "structure": {"cell": {"a": 5.747, "b": 5.772, "c": 5.812, "beta": 110.7}, "sites": [["Ru", "4e", 0.226, 0.0023, 0.2073], ["P", "4e", 0.3489, 0.1216, 0.6278], ["S", "4e", 0.1646, 0.6211, 0.309]], "relaxed_in": "r²SCAN", "starting_structure": "a calculated one from the Materials Project"}, "values": {"host_band_gap_eV": 1.24, "stable_charges": null, "transition_levels": [{"charges": "+1/0", "above_valence_band_eV": null, "below_conduction_band_eV": null}, {"charges": "0/-1", "above_valence_band_eV": null, "below_conduction_band_eV": null}, {"charges": "-1/-2", "above_valence_band_eV": null, "below_conduction_band_eV": null}]}, "ground_state": {"method": "r²SCAN", "program": "our DFT code", "energy_above_hull_meV_per_atom": 92, "magnetic_order": "none"}, "notes_on_the_results": {"notes": ["VASP then ran HSE06 on seven of the defect's structures and on the perfect cell, with the atoms held. Those are the states that were stable in r²SCAN or might become so, and the hybrid hasn't tested any other charge. The valence-band top is the perfect cell's highest level, moved by r²SCAN's step from its k-point to the true top, and the gap of 1.2 eV is HSE06's by our DFT code.", "A carrier is widely spread in the hybrid. In so small a cell its exchange with itself and the size correction then make its level too deep, so that isn't settled.", "A charge of +2 or +4 isn't counted, since its last carriers are probably the band's own, which only so small a cell holds near the defect.", "As the Fermi level rises through the gap, the defect's charge seems to go from +4 to +2, then +1, then 0, then −1, then −2. (+4/+2) isn't settled: at a charge of +3, no state was found that holds its electron, but with a calculated band mass of 1.3 free-electron masses that would be bound too tightly for a hydrogen-like model. Whatever that state's energy, the charges +4 and +2 cross 0.07 eV above the valence-band top and 1.17 eV below the conduction-band bottom. The charge of +2 may not be stable at all, since the state at a charge of +3 may lie lower. (+2/+1) isn't settled, and came out 0.15 eV above the valence-band top and 1.09 eV below the conduction-band bottom. (+1/0) isn't settled, and came out 0.52 eV above the valence-band top and 0.72 eV below the conduction-band bottom. (0/−1) isn't settled, and came out 0.76 eV above the valence-band top and 0.48 eV below the conduction-band bottom. (−1/−2) isn't settled, and came out 1.00 eV above the valence-band top and 0.23 eV below the conduction-band bottom.", "Counting from the valence-band top, the study from r²SCAN's energies, in the same gap, has (+1/0) at 0.67 eV; (0/−1) at 0.88 eV; (−1/−2) at 1.11 eV.", "At a charge of 0, with two unpaired electrons and 40% of the atoms' spin on one Ru and one P, its 3 nearest S (at first 2.33 Å away) move about 0.05 Å inwards, and its 3 nearest P (at first 2.39 Å away) move about 0.1 Å outwards. At a charge of −1, with one unpaired electron and 31% of the atoms' spin on one P, its 3 nearest S (at first 2.33 Å away) move about 0.1 Å inwards, and its 3 nearest P (at first 2.39 Å away) move about 0.1 Å outwards. At a charge of +1, with one unpaired electron, its 3 nearest S (at first 2.33 Å away) move by under 0.05 Å on average, and its 3 nearest P (at first 2.39 Å away) move about 0.15 Å outwards. At a charge of −2, its 3 nearest S (at first 2.33 Å away) move about 0.05 Å inwards, and its 3 nearest P (at first 2.39 Å away) move about 0.05 Å outwards. At a charge of +2, with two unpaired electrons and 34% of the atoms' spin on two P, its 3 nearest S (at first 2.33 Å away) move by under 0.05 Å on average, and its 3 nearest P (at first 2.39 Å away) move about 0.25 Å outwards.", "At a charge of +2 a carrier has a wide orbital, which in so small a cell gains up to 0.12 eV too much by exchange with itself, so it may be bound that much less.", "That near the valence-band top, and at so high a charge, (+2/+1) may not lie in the gap at all, given the error of the correction for the cell's size. That near the conduction-band bottom, and at so high a charge, (−1/−2) may not lie in the gap at all, given the error of the correction for the cell's size.", "The study in r²SCAN has these doubts, which the hybrid hasn't tested. Two or more of the vacancy's holes can bond the anions around it in many ways, and the search began from few of those. In our tests on cations' vacancies a wider one lowered some states by over 1 eV, and changed the stable charges of 25 of 38, mostly by adding a positive one low in the gap. So at the charges that hold that many holes the energy may be too high, and a stable charge or a level may be missing or wrong.", "The remaining notes are on the crystal's structure and ground state.", "The crystal lies 92 meV per atom above another structure of this formula, one from our own calculations in space group P2_1/c too but with its atoms arranged differently.", "At its size, the gap in r²SCAN is typically 20 to 40% too narrow, by our tests, and can be under half the real one."], "on_the_method": {"known_error": "This sort of defect wasn't checked systematically, but donors' levels deeper than 0.1 eV were 0.3 eV from measured ones on average, and anion vacancies' 0.5 eV."}}, "run_times": {"this_property": ["Our DFT code, r²SCAN single point (12 atoms, 48 k-points): 8 s on 4 vCPUs (AMD EPYC).", "Our DFT code, HSE06 single point with band energies (12 atoms, 90 k-points, bands at 5 k-points): 2.1 min on 16 vCPUs (AMD EPYC).", "Our DFT code, r²SCAN single point with band energies (12 atoms, 96 k-points, bands at 4 k-points): 9 s on 4 vCPUs (AMD EPYC).", "Our DFT code, r²SCAN DFPT Γ-point phonons, permittivity and Born charges with their ground state (12 atoms, 150 k-points, further k-points of its own for the field's response): 54 s on 16 vCPUs (AMD EPYC).", "pydefect, finite-size charge corrections, 41 runs: 2 to 4 s each on 4 vCPUs (Intel Xeon), summing to 91 s.", "Its runs, timed or not, include those on the perfect crystal, and the semilocal search for the defect's structures."]}}